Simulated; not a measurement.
{"formula": "MgHf2O5", "space_group": "Cmcm", "property": "point defect", "of": {"defect": "Cl on O's site", "site": ["O", "4c", 0, 0.7717, 0.25]}, "method": {"name": "r²SCAN supercell at one k-point, searched from several starting structures in PBEsol, corrected for its size, and set against HSE06's band edges", "program": "VASP 6.6.1, with our DFT code for the band edges and the permittivity, and pydefect 0.10.1 for the correction", "known_error": "Twenty donors' levels were 0.15 eV from measured ones on average, but the seven deeper than 0.1 eV were 0.4 off and the worst 1.4; formation energies were 0.5 eV off for Schottky and Frenkel pairs, nearly all in halides, and a like calculation of neutral oxygen vacancies was 0.8 eV off."}, "notes": ["A charge more negative than −1 would be unusual for this defect, and isn't counted. Its last electrons may be trapped on the host's atoms beside it. Whether a charge more negative than −1 is stable isn't known, since that turns on an energy that this method can't give.", "The remaining notes are on the crystal's structure and ground state.", "The gap in r²SCAN is typically 20 to 30% too narrow, by our tests."], "caution": "Some of these results are doubtful; see the notes after them.", "structure": {"cell": {"a": 3.953, "b": 10.297, "c": 10.407}, "sites": [["Mg", "4c", 0, 0.1854, 0.25], ["Hf", "8f", 0, 0.1369, 0.5684], ["O", "4c", 0, 0.7717, 0.25], ["O", "8f", 0, 0.0491, 0.1136], ["O", "8f", 0, 0.3063, 0.0672]], "relaxed_in": "r²SCAN", "starting_structure": "a guess, made by putting other elements into another crystal's structure, and relaxing or resizing it with learned potentials"}, "values": {"host_band_gap_eV": 6.45, "stable_charges": [1, 0, -1], "further_charges_may_be_stable": true, "transition_levels": [{"charges": "+1/0", "above_valence_band_eV": 5.26, "below_conduction_band_eV": 1.19}, {"charges": "0/-1", "above_valence_band_eV": 5.84, "below_conduction_band_eV": 0.62}], "formation_energy_with_fermi_level_at_valence_band_top_eV": {"+1": -3.34, "0": 1.93, "-1": 7.76}, "formation_energy_with_fermi_level_in_mid_gap_eV": -0.11, "growth_for_these_energies": {"favours_the_defect": "most", "chemical_potentials_from_elements_at_0_K_eV": {"Cl": -3.11, "O": -5.67}, "in_equilibrium_with": ["the phases into which the crystal would decompose, in its place", "solid HfO₂ from the Materials Project", "solid MgO from the Materials Project", "solid MgCl₂ from the Materials Project", "solid Hf₆O (structure by analogy)"]}, "unpaired_electrons": {"+1": 0, "0": 1, "-1": 0}, "capture_of_a_carrier": {"charge_before": 0, "captures": "hole", "zero_phonon_line_eV": 5.26, "relaxation_energy_eV": 1.44, "mean_phonon_energy_meV": 49, "huang_rhys_factor": 29.3, "classical_barrier_to_nonradiative_capture_eV": 2.55, "emission_peak_if_radiative_eV": 3.83, "emission_width_at_300_K_eV": 0.73}}, "ground_state": {"method": "r²SCAN", "program": "our DFT code", "energy_above_hull_meV_per_atom": 42, "magnetic_order": "none"}, "notes_on_the_results": {"notes": ["Charges from +1 to −3 were calculated, in a supercell of 80 atoms whose images lie 10.3 Å apart. There, at one mean-value k-point, away from Γ, VASP relaxed 23 defect structures with PBEsol, and then, with r²SCAN, the best at each charge that the defect held. A relaxation stops, often at its first step in the second functional, once it is predicted to gain under 4 meV more in the first or 8 meV in the second, and that gain is counted. One that runs out of steps may have up to 50 meV left. The size correction (after Kumagai and Oba) uses a static permittivity of 11.0 to 13.0 by axis. Of three sites it is on the one that is lowest at a charge of +1, by 0.13 and 1.48 eV in PBEsol. Its other charges were started only there, and on another site its levels may differ.", "Aligned by the mean electrostatic potential, HSE06's valence-band top lies 0.73 eV below r²SCAN's, and its conduction-band bottom 0.25 eV above r²SCAN's, whose gap is 5.47 eV with the supercell's settings. These values leave out spin–orbit coupling, which hardly changes the ground state's gap. Unless it is said below, a deep level stays put while those edges move, so its depth changes by that edge's shift.", "At a charge of +1, it has 2 Mg at 2.43 Å, 2 Hf at 2.62 Å and 4 O at 2.93 Å, where O had 2 Hf at 2.11 Å, 2 Mg at 2.17 Å and 4 O at 2.77 Å, and lies 0.6 Å off the site. At a charge of 0, with one unpaired electron and 79% of the atoms' spin on two Hf, it has 2 Mg at 2.40 Å and 2 Hf at 2.70 Å, where O had 2 Hf at 2.11 Å and 2 Mg at 2.17 Å, and lies 1.0 Å off the site. At a charge of −1, it has 2 Mg at 2.40 Å and 2 Hf at 2.73 Å, where O had 2 Hf at 2.11 Å and 2 Mg at 2.17 Å, and lies 1.2 Å off the site. At a charge of −2, with one unpaired electron and 75% of the atoms' spin on two Hf, it has 2 Mg at 2.38 Å and 2 Hf at 2.77 Å, where O had 2 Hf at 2.11 Å and 2 Mg at 2.17 Å, and lies 1.3 Å off the site.", "These energies put the crystal 42 meV per atom above its competing phases of other formulas, so it is taken as level with them, which narrows the chemical potentials' range or fixes them.", "At a charge of 0 the defect can capture a hole from the valence-band top, which frees 5.26 eV. The atoms then move, by 5.3 amu^½ Å in mass-weighted distance, and give 1.44 eV to phonons, so the emission peaks at 3.83 eV. Of that relaxation, 0.37 eV is the correction for the cell's size, mostly for the ions' polarisation beyond it. The motion and its forces are only those within the cell. By the forces that set off that motion, the phonons' mean energy is 49 meV, and so the Huang–Rhys factor is 29. That makes the band 0.63 eV wide at half its height in the cold, and 0.73 eV at 300 K. The two states' parabolas cross 2.5 eV up, which is the classical barrier to capture without light. Any error in HSE06's gap passes into these energies. Stiff modes rule the phonons' mean energy, so the Huang–Rhys factor is a lower bound. The hole is taken from its band's edge, though by this method it first traps itself in this crystal, by 0.79 eV, which would lower the zero-phonon line by as much. In our tests in GaN, this method's emission peaks were 0.15 to 0.9 eV too low.", "These numbers aren't settled, and are only for information. With the Fermi level at the valence-band top, the formation energy came out at 14.05 eV at a charge of −2 and 20.79 eV at −3. Counted from the valence-band top, the runs put the level (−1/−2) at 6.29 eV.", "Cl₂ and O₂ are taken as no richer than at 1000 K and 1 bar, and all else is at 0 K. With the Fermi level less than 3.34 eV above the valence-band top its energy is below zero, so it would form until it had pushed the Fermi level back.", "Only the nearest neighbours are listed, so longer bonds may be left out. HSE06 often makes so wide a gap too narrow, by a few tenths of an eV or, in the widest, by over 2 eV, so levels may lie further from one edge or both than is given, and one just inside the true gap may be missed. The edges' error also passes into the formation energies of charged states, and of those with a shallow or localised carrier."]}, "run_times": {"this_property": ["Our DFT code, r²SCAN single point (16 atoms, 48 k-points): 11 s on 4 vCPUs (AMD EPYC).", "Our DFT code, HSE06 single point with band energies (16 atoms, 24 k-points, bands at 2 k-points): 48 s on 16 vCPUs (AMD EPYC).", "Our DFT code, r²SCAN single point with band energies (16 atoms, 96 k-points, bands at 4 k-points): 11 s on 4 vCPUs (AMD EPYC).", "Our DFT code, r²SCAN DFPT Γ-point phonons, permittivity and Born charges with their ground state (16 atoms, 48 k-points, further k-points of its own for the field's response): 34 s on 16 vCPUs (AMD EPYC).", "pydefect, finite-size charge corrections, 26 runs: 2 to 3 s each on 4 vCPUs (AMD EPYC), summing to 70 s.", "Its runs, timed or not, include those on the perfect crystal, and any on an element, but not those behind its hull of competing phases."]}}